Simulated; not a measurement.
{"fragment": "CH3CH2CH2CH2", "formula": "C4H9", "face": "RhAl(110)", "about": "Part of a network of reactions for the thermal atomic layer deposition of RhAl on itself. The slab was cut from the crystal at rev-vdW-DF2's lattice (a = 2.990 Å), and is 6.4 Å thick, with its lowest 50% of atoms held and Al and Rh outermost. In rev-vdW-DF2 it had the lowest surface energy of 8 endings of 5 low-index faces that aren't polar, each in its smallest cell, at chemical potentials midway between those of the film's equilibria with its two neighbouring solids. In rev-vdW-DF2's tests of this slab with Cl, CO and an adatom, a finer k-mesh than the energies' moved an energy of adsorption by up to 0.04 eV (2.3%), a wider cell (where the site was the same) by 0.009 eV (0.5%), and more held layers by 0.06 eV (3.7%), where the percentages are of those energies' mean size.", "method": "Plane-wave PAW DFT. rev-vdW-DF2 made the structures and vibrations, from starts that learned potentials proposed, and r²SCAN+rVV10, optB88-vdW and RPBE are single points on those structures. optB88-vdW is close kin to rev-vdW-DF2, so their agreement shows little, and RPBE has no dispersion, so it binds large fragments too weakly. A star marks what is adsorbed. Each fragment is alone in its cell on a clean face, where a film that grows is crowded and rough. Energies are electronic, with no zero-point energy unless they say so. The slab is Al32Rh32, with its lowest 32 atoms held, in a cell of 1.01 nm² by 25 Å, with a dipole correction. Its k-mesh is 2×2 shifted for structures and 3×3 for energies, which are extrapolated from a Gaussian smearing of 0.2 eV. Each energy had a search for lower electronic states. rev-vdW-DF2's also tested for a magnet, and the other methods have spin only where it found one. Free molecules and solids were relaxed in rev-vdW-DF2 too, in cells and meshes of their own, and each method has one cutoff for them and the slab. Atoms count as bonded within 1.22 times the sum of their covalent radii plus 0.1 Å, and hollows of different stacking aren't told apart. Wavenumbers are with the slab held still, so by the reduced mass the stretch of a bond to one of its atoms is too low, by up to about half where that atom is much the lighter.", "search": "The learned potential PET-MAD relaxed 112 starts, which were made by docking it at random sites. It then tried 64 changes to the lowest. Another learned potential relaxed 144 more starts. DFT relaxed 4 of the proposed structures.", "known_errors": ["Against 9 binding energies of H, O and small molecules on Ru, Rh and Ir, derived from measurements, the mean absolute error was 0.33 eV (29% of the mean size) in rev-vdW-DF2, 0.49 (43%) in r²SCAN+rVV10, 0.33 (29%) in optB88-vdW and 0.29 (25%) in RPBE. In rev-vdW-DF2, all of them were too strong. RPBE's error is mostly that of NH₃ and two alkanes, which it binds too weakly or not at all. In rev-vdW-DF2, 7 differences between them of over 0.2 eV (0.61 on average) were 25% off, and 100% had the right sign. So rev-vdW-DF2 missed our pass mark (0.2 eV and 25%, with differences under 50% off and 85% right in sign). Trends between faces are barely tested. No measured case had a halogen, a precursor or a large ligand, or was on Mo or a compound.", "A random 75 early fragments were searched again, about three times as hard and from another seed. In rev-vdW-DF2 that found a state over 0.1 eV lower (3% of a mean formation energy) in 6 of them, by at most 0.8 eV. The larger ones among them had had about 50 to 65 starts on PET-MAD, where later ones have 112."], "first_starts_that_became_something_else_on_PET-MAD": {"CH3CH2CHCH2* + H*": 1}, "formation_energy_eV": {"reaction": "4 CH4(g) → CH3CH2CH2CH2* + 3.5 H2(g)", "rev-vdW-DF2": 2.25, "r²SCAN+rVV10": 2.48, "optB88-vdW": 2.22, "RPBE": 3.56, "range": "1.34 eV, 51% of their mean size (0.26 eV without RPBE)", "signs": "agree"}, "in_rev-vdW-DF2": {"bonded": "C to 1 Rh; H to 1 Rh", "bonds_to_the_slab_Å": {"C1–Rh(s)": [2.21], "H9–Rh(s)": [2.01]}, "own_bonds_Å": {"C1–C4": 1.53, "C4–C7": 1.52, "C7–C10": 1.52}, "bader_charge_e": -0.19, "bader_charges_e": {"C1": -0.15, "C4": 0.05, "C7": 0.04, "C10": 0.03}, "work_function_eV": {"clean": 5.05, "with_it": 4.59}, "d_band_centre_of_the_bonded_atoms_when_clean_eV": -1.61, "largest_move_of_a_slab_atom_Å": 0.14, "wavenumbers_cm-1": "23 52 67 110 164 207 252 257 398 437 639 696 826 851 978 987 1013 1051 1107 1160 1181 1219 1266 1322 1330 1360 1408 1416 1441 1444 2517 2853 2875 2925 2928 2939 2979 2991 3007", "poses_and_their_eV_above_it_on_the_structures_mesh": [["C to 1 Rh; H to 1 Rh", 0.0], ["C to 1 Rh", 0.0], ["C to 1 Rh", 0.15]], "structure_Å": "C1 0.00 0.00 2.17; H2 -0.89 0.58 2.47; H3 0.87 0.62 2.43; C4 0.04 -1.31 2.95; H5 0.91 -1.92 2.65; H6 0.23 -1.05 4.02; C7 -1.22 -2.15 2.93; H8 -2.09 -1.55 3.25; H9 -1.45 -2.43 1.85; C10 -1.12 -3.45 3.72; H11 -0.94 -3.24 4.79; H12 -2.04 -4.04 3.64; H13 -0.29 -4.07 3.36; Rh(s) 0.06 -0.08 -0.04; Rh(s) -1.67 -2.51 -0.15"}, "run_times": ["a search for a fragment's poses with the learned potential PET-MAD (77 atoms): 267 s on 16 vCPUs (AMD EPYC).", "relaxations with a learned potential, and not DFT (77 atoms): 7 s on one shared H100.", "rev-vdW-DF2 relaxation of a slab, 5 runs (64 to 77 atoms): 21 to 202 s each on 16 vCPUs (AMD EPYC).", "rev-vdW-DF2 single point on a slab, with a search for lower electronic states, 3 runs (64 to 77 atoms): 12 to 153 s each on 16 vCPUs (AMD EPYC).", "r²SCAN+rVV10 single point on a slab, with a search for lower electronic states, 2 runs (64 to 77 atoms): 72 to 105 s each on 16 vCPUs (AMD EPYC).", "optB88-vdW single point on a slab, with a search for lower electronic states, 2 runs (64 to 77 atoms): 21 to 53 s each on 16 vCPUs (AMD EPYC).", "RPBE single point on a slab, with a search for lower electronic states, 2 runs (64 to 77 atoms): 18 to 23 s each on 16 vCPUs (AMD EPYC).", "rev-vdW-DF2 force constants of an adsorbate by finite differences in the DFT code, 3 runs (77 atoms): 225 to 548 s each on 16 vCPUs (AMD EPYC, Intel Xeon)."]}